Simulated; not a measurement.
{"material": "amorphous Ge₁₇Ag₅Se₅₀S₂₈", "nominal_atomic_percent": {"Ag": 5.0, "Ge": 17.0, "S": 28.0, "Se": 50.0}, "how_its_cells_were_made": "The learned potential PET-MAD-S 1.6 cooled 6 melts of about 100 atoms (starting temperature 1100 to 1300 K) at 13 to 15 K/ps, under 1 GPa and with its pressure corrected to DFT's, to 45% of their starting temperature, and then to 300 K in a few ps. VASP, in r²SCAN+rVV10 without spin, then relaxed each glass's atoms and volume at 0 K. The melts were cooled under a load, which was chosen to bring six trial glasses near their measured densities. So fast a quench leaves more disorder than a real glass has, and the composition may really crystallise or unmix.", "cell": "Number 2 of 6. One cell's values scatter about the glass's.", "atoms_in_the_cell": {"Ag": 6, "Ge": 17, "S": 28, "Se": 50}, "structure": {"method": "A learned potential's quench, last relaxed in r²SCAN+rVV10 by our DFT code.", "cubic_cell_side_angstrom": 13.99, "positions_angstrom": {"Ag": [[3.01, 6.79, 5.36], [11.69, 4.73, 2.83], [11.81, 1.91, 3.48], [2.44, 12.47, 12.88], [2.71, 0.95, 10.89], [0.03, 2.04, 7.7]], "Ge": [[9.2, 8.63, 11.34], [4.25, 4.44, 3.25], [5.5, 4.48, 9.04], [0.41, 7.21, 3.14], [9.19, 2.12, 1.35], [10.43, 6.26, 6.12], [10.03, 10.57, 8.51], [0.09, 1.4, 13.87], [11.84, 6.72, 11.51], [5.35, 1.35, 7.45], [13.63, 13.1, 10.28], [8.58, 7.18, 3.81], [2.52, 2.8, 1.0], [10.8, 2.56, 6.87], [8.29, 2.5, 8.6], [6.28, 9.53, 2.6], [2.97, 11.95, 9.58]], "S": [[8.17, 10.29, 12.47], [0.71, 1.84, 1.97], [11.74, 4.45, 6.15], [3.26, 8.94, 12.86], [11.19, 1.02, 1.1], [10.83, 7.14, 4.1], [13.7, 8.15, 5.12], [11.42, 8.91, 11.55], [8.61, 2.74, 6.38], [0.19, 4.95, 3.39], [1.28, 4.43, 5.1], [1.78, 2.47, 12.88], [8.54, 6.69, 12.14], [4.3, 1.58, 1.76], [0.29, 1.18, 10.13], [3.16, 0.98, 7.9], [9.81, 10.86, 6.29], [5.05, 6.05, 4.41], [6.76, 0.93, 9.12], [1.2, 7.88, 6.48], [13.97, 13.12, 13.6], [12.46, 12.79, 12.23], [1.07, 11.4, 10.66], [5.25, 3.55, 7.04], [7.83, 0.5, 2.13], [2.75, 12.99, 7.58], [8.27, 9.37, 3.58], [5.7, 3.04, 2.19]], "Se": [[3.39, 9.77, 8.84], [12.6, 12.63, 8.2], [11.05, 10.49, 0.83], [11.61, 7.48, 7.83], [5.24, 3.55, 12.76], [5.63, 7.33, 10.76], [7.71, 11.45, 6.01], [5.5, 10.37, 7.86], [4.81, 6.7, 8.62], [7.68, 11.8, 10.92], [2.38, 8.32, 2.47], [1.54, 8.5, 0.11], [3.99, 6.85, 12.3], [12.32, 1.09, 5.89], [2.95, 5.07, 1.32], [7.76, 4.5, 9.73], [1.16, 11.8, 4.18], [8.56, 8.8, 9.08], [3.56, 11.35, 1.13], [6.01, 0.35, 5.39], [2.6, 12.88, 2.7], [0.81, 7.36, 9.85], [6.66, 1.66, 12.81], [4.59, 10.02, 4.25], [5.99, 11.49, 1.22], [4.38, 12.99, 11.11], [9.44, 3.61, 3.12], [7.69, 6.04, 1.93], [4.05, 3.54, 10.73], [12.82, 7.56, 1.39], [11.66, 10.51, 3.07], [10.56, 2.09, 9.21], [2.74, 2.93, 4.43], [9.37, 13.09, 2.85], [5.43, 8.84, 6.11], [11.97, 2.29, 13.36], [12.98, 12.44, 3.55], [12.93, 5.34, 0.48], [10.47, 5.9, 13.25], [12.4, 10.28, 8.37], [0.14, 6.21, 11.85], [11.27, 5.7, 9.38], [9.08, 11.86, 0.79], [1.71, 4.01, 8.36], [0.32, 5.78, 8.14], [8.08, 6.23, 5.96], [8.64, 2.87, 13.12], [8.18, 13.8, 6.03], [6.18, 7.73, 1.07], [9.7, 12.47, 9.94]]}}, "density": {"method": "The volume that VASP's r²SCAN+rVV10 gave after the learned potential's quench.", "known_error": "It was about 4% under the measured density in 32 chalcogenide glasses and films.", "g_per_cm3": 4.08}, "thermal_conductivity": {"method": "Calculated by the harmonic theory of Allen and Feldman, in r²SCAN+rVV10 without spin, by our plane-wave PAW DFT code. That relaxed the cell's atoms again at its volume, to 0.003 eV/Å, and found its force constants by perturbation theory, at 420 eV and Γ. They were interpolated to 4×4×4 wavevectors, with the long-ranged forces of the Born charges. A mode's diffusivity sums its couplings to the others by the heat flux, and we gave that sum's delta function a Gaussian's standard deviation of 0.43 meV, which is four spacings of the lower half of the modes. The modes have Bose–Einstein statistics, and the structure is frozen at every temperature. Anharmonicity, the long free paths of sound waves, any electrons' heat and a film's interfaces are left out.", "known_error": "It usually reads low, and it failed its check on changes. For about 35 chalcogenide glasses and films at room temperature, it gave a median of about 0.75 of the measured value, and 0.6 to 1.15 for eight in ten. Most bulk selenides read about 0.7, as did Ge₂Sb₂Te₅, the best-measured film, while one laboratory's films and two Te-rich glasses mostly read high. It followed the changes among bulk Ge–Ga–Se glasses, but among like tellurides it did worse than assuming none. Other temperatures are unchecked, and many such glasses soften or crystallise below 600 K.", "at_300_k_w_per_m_k": 0.14, "along_x_y_and_z_at_300_k_w_per_m_k": [0.148, 0.129, 0.144], "by_temperature_w_per_m_k": {"100 K": 0.127, "150 K": 0.134, "200 K": 0.138, "250 K": 0.139, "300 K": 0.14, "400 K": 0.141, "500 K": 0.142, "600 K": 0.142}}, "dielectric_response": {"method": "Perturbation theory in r²SCAN+rVV10 by our DFT code, on one shifted k-point, with the ions' part from the harmonic modes at Γ. One soft mode can dominate that part in a cell.", "known_error": "These weren't checked against measurements, and defect levels in a quenched cell's gap can inflate them. In 99 chalcogenide cells the electronic constant was a median 6% above that of a method in VASP, and the static one 9%. In this cell, the program warned that the k-points may be too few for this response.", "electronic_dielectric_constant": 7.83, "static_dielectric_constant": 14.4, "mean_born_charges_e": {"Ag": 1.0, "Ge": 2.57, "S": -1.1, "Se": -0.38}}, "run_times": ["r²SCAN+rVV10 relaxation, perturbation theory with a field and Allen–Feldman sums in our DFT code (101 atoms): 2,892 s on 16 vCPUs (AMD EPYC)."]}